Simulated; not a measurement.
{"material": "P6₃/mmc Mo₂GaC(10-10) on P4/mmm TiAl(001)", "family": "joints between two conductors", "design": {"substrate": "TiAl", "film": "Mo2GaC", "fit": 1}, "method": "One abrupt interface between two stoichiometric slabs in vacuum, at 0 K, with the film strained to the substrate. Indices are on the axes of each space group's standard setting. Each crystal was relaxed beforehand in r²SCAN+rVV10 in VASP. The learned potential PET-MAD ranked its faces and endings, and with D3 chose the arrangement, and but for magnetic metals and some other magnets set the film's thinning and inner displacements and each slab's far face, which DFT holds as they are. r²SCAN+rVV10 in our DFT code (PAW, 480 eV, dipole correction) relaxed up to 6 Å on each side of the interface, and the same atoms of each slab alone, for up to three pairs of endings. The values are those of the pair with the highest work of separation less the cost of its two cuts, which is the potential's less what the bare slabs gain in DFT.", "check_against_measurements": {"summary": "The works were compared with published values for 30 pairs. The 6 pairs of solid elements, whose values rest on estimated surface energies, were 0.27 J/m² off (root mean square), but the 24 of a metal on a carbide, nitride or boride, mostly measured as liquid drops and then raised by 28% (the median by which the solid metals' calculated surface energies exceed their liquids' measured surface tensions), were 1.3 J/m² too high on average, and their differences hardly beat predicting none (1.15 against 1.26 J/m²). The work functions of 41 faces, nearly all of elements, were 0.31 eV off, and 0.11 eV too low on average. Works between other compounds, and the distance, are unchecked. About a fifth of the library was added after this comparison: most of its magnets, ordered alloys and semimetals, every crystal of over 24 atoms, and those with Pr, Nd or a noble gas.", "properties": {"work of separation": {"bar": "missed, with an error in a change of 1.18 J/m², against a bar of 0.45 and 1.44 for predicting no change", "least_change_taken_as_resolved": "1.45 J/m²"}, "contact potential": {"bar": "missed, with an error in a change of 0.41 eV, against a bar of 0.30 and 0.82 for predicting no change", "least_change_taken_as_resolved": "0.45 eV"}}}, "warnings": ["Nothing tests how far the two crystals would react in time, or whether this interface could be grown. Other faces, endings or oxygen contents can give very different values."], "substrate": {"formula": "TiAl", "space_group": "P4/mmm", "lattice_lengths_A": [2.806, 2.806, 4.061], "face": "(001)", "cells_in_the_ending": 1, "outer_planes_before_relaxing": "Ti, Al at 2.0 Å", "on_the_relaxed_bare_face": "each element's outermost atom lies at a depth of 0.0 Å for Ti and 1.9 Å for Al", "bare_work_function_eV": 4.7}, "film": {"formula": "Mo2GaC", "space_group": "P6_3/mmc", "lattice_lengths_A": [3.046, 3.046, 13.104], "face": "(10-10)", "cells_in_the_ending": 1, "outer_planes_before_relaxing": "Ga, Mo₂ at 0.9 Å, C₂ at 1.8 Å, Mo₂Ga at 2.6 Å", "on_the_relaxed_bare_face": "each element's outermost atom lies at a depth of 0.0 Å for Ga, 1.0 Å for Mo and 1.5 Å for C", "note": "The lattice lengths are the unstrained crystal's, and the bare levels the strained film's.", "bare_work_function_eV": 4.27}, "fit": "2 cells of Mo₂GaC(10-10) on 10 of TiAl(001), with [1-210] along [120], in 78.7 Å² and 140 atoms; the film is strained by +3.0% and −4.2% in the plane and +1.3% along its normal", "values": {"work_of_separation_J_per_m2": 3.78, "shortest_distance_across_A": 2.11, "contact_potential_eV": -0.44}, "standard_errors": {}, "definitions": {"work_of_separation_J_per_m2": "The energy to part the interface into two relaxed slabs, with the film still strained.", "shortest_distance_across_A": "The shortest distance between an atom of the substrate and one of the film.", "contact_potential_eV": "The film's work function less the substrate's, on the bare faces that join."}, "search": ["the learned potential PET-MAD, with D3's dispersion, relaxed 32 placings of 2 pairs of endings, and has a work of separation of 4.18 J/m² for this one", "TiAl ends, before relaxing and in one cell of its face, in Ti, Al at 2.0 Å", "Mo₂GaC ends, before relaxing and in one cell of its face, in Ga, Mo₂ at 0.9 Å, C₂ at 1.8 Å, Mo₂Ga at 2.6 Å"], "other_endings": [], "bonding": "shortest distance across 2.11 Å (C–Ti, the film's atom first); contacts within 1.17 times their covalent radii and 0.7 Å of both atoms' shortest: C–Ti 15.2 per nm² at 2.11–2.36 Å, Mo–Ti 17.8 per nm² at 2.55–2.98 Å, Ga–Ti 7.6 per nm² at 2.63–2.75 Å", "structure": {"cell_A": [[2.806, 5.612, 0.0], [-11.225, 5.612, 0.0], [0.0, 0.0, 38.4]], "symbols": "Al Ti Al Ti Al Ti Al Ti Al Ti Al Ti Al Ti Al Ti Al Ti Al Ti Al Ti Al Ti Al Ti Al Ti Al Ti Al Ti Al Ti Al Ti Al Ti Al Ti Al Ti Al Ti Al Ti Al Ti Al Ti Al Ti Al Ti Al Ti Al Ti Al Ti Ga Mo Mo C C Mo Mo Ga Mo Mo Ga C C Mo Mo Ga Mo Mo Ga C C Mo Mo Ga Mo Mo Ga C C Mo Mo Ga Mo Mo Ga C C Mo Mo Ga Ga Mo Mo C C Mo Mo Ga Mo Mo Ga C C Mo Mo Ga Mo Mo Ga C C Mo Mo Ga Mo Mo Ga C C Mo Mo Ga Mo Mo Ga C C Mo Mo Ga", "substrate_atoms": 60, "positions_from_the_learned_potential_A": [[-7.02, 7.02, 6.72], [-8.42, 5.61, 8.64], [-7.02, 7.02, 10.68], [-8.4, 5.62, 12.61], [-7.02, 7.02, 14.56], [-8.18, 5.54, 16.48], [-7.02, 9.82, 6.72], [-8.42, 8.42, 8.64], [-7.02, 9.82, 10.68], [-8.49, 8.44, 12.65], [-7.03, 9.81, 14.52], [-8.97, 8.25, 16.7], [-4.21, 4.21, 6.72], [-2.81, 8.42, 8.64], [-4.21, 4.21, 10.68], [-2.75, 8.38, 12.69], [-4.17, 4.16, 14.71], [-3.12, 8.53, 16.59], [-4.21, 7.02, 6.72], [-5.61, 5.61, 8.64], [-4.21, 7.02, 10.68], [-5.54, 5.59, 12.65], [-4.19, 7.06, 14.57], [-5.08, 5.79, 16.7], [-7.02, 4.21, 6.72], [-5.61, 8.42, 8.64], [-7.02, 4.21, 10.68], [-5.64, 8.41, 12.61], [-7.01, 4.22, 14.52], [-5.86, 8.49, 16.48], [-1.41, 4.21, 6.72], [-2.81, 2.81, 8.64], [-1.4, 4.21, 10.68], [-2.76, 2.79, 12.77], [-1.41, 4.21, 15.11], [-3.46, 3.35, 17.35], [-1.41, 7.02, 6.72], [-2.81, 5.61, 8.64], [-1.4, 7.02, 10.68], [-2.76, 5.56, 12.73], [-1.38, 7.02, 14.9], [-2.1, 6.09, 17.49], [-9.82, 7.02, 6.72], [2.8, 5.61, 8.64], [-9.82, 7.02, 10.68], [-0.06, 0.04, 12.69], [-9.85, 6.97, 14.57], [-10.92, 5.51, 16.59], [1.4, 4.21, 6.72], [-0.0, 2.81, 8.64], [1.4, 4.21, 10.68], [-0.05, 2.86, 12.73], [1.36, 4.26, 14.71], [-0.72, 2.33, 17.47], [-1.41, 1.4, 6.72], [-0.0, 5.61, 8.64], [-1.4, 1.4, 10.68], [-0.05, 5.63, 12.77], [-1.43, 1.4, 14.89], [0.63, 5.08, 17.33], [-1.41, 4.22, 31.68], [-3.78, 3.64, 30.55], [-0.45, 1.98, 30.56], [-9.8, 8.4, 30.1], [-4.26, 5.64, 30.1], [-5.89, 4.7, 29.11], [-9.57, 6.54, 29.1], [-2.11, 2.81, 28.8], [-1.86, 7.95, 28.13], [1.84, 6.09, 28.13], [-8.43, 4.22, 28.43], [-10.42, 6.96, 27.32], [-5.03, 4.27, 27.32], [-5.28, 6.15, 26.37], [-8.77, 7.89, 26.38], [-1.42, 4.21, 26.4], [-3.92, 3.71, 25.52], [-0.32, 1.9, 25.52], [-7.73, 5.62, 25.54], [1.39, 2.81, 24.64], [-4.22, 5.62, 24.64], [-5.93, 4.71, 23.75], [-9.53, 6.52, 23.75], [-2.12, 2.81, 23.74], [-1.8, 7.91, 22.88], [-1.03, 0.52, 22.88], [-8.43, 4.22, 22.89], [0.6, 1.45, 21.94], [-4.83, 4.14, 21.93], [-5.09, 6.04, 21.1], [-8.96, 8.01, 21.1], [-1.41, 4.22, 21.1], [-3.84, 3.64, 20.15], [-0.39, 1.97, 20.17], [-7.66, 5.76, 20.59], [-0.59, 0.4, 18.57], [-2.23, 8.03, 18.57], [-5.83, 4.56, 18.75], [-9.66, 6.64, 18.74], [-8.43, 4.22, 18.8], [-2.82, 1.41, 31.68], [-2.38, 6.45, 30.55], [0.96, 4.78, 30.56], [-8.39, 11.21, 30.1], [-2.85, 8.44, 30.1], [-4.49, 7.51, 29.11], [-8.16, 9.34, 29.1], [-0.71, 5.62, 28.8], [-3.27, 5.14, 28.13], [0.44, 3.29, 28.13], [-7.03, 7.02, 28.43], [-9.02, 9.77, 27.32], [-3.63, 7.08, 27.32], [-3.88, 8.95, 26.37], [-7.37, 10.7, 26.38], [-0.01, 7.02, 26.4], [-2.52, 6.52, 25.52], [1.09, 4.71, 25.52], [-6.32, 8.42, 25.54], [2.8, 5.61, 24.64], [-2.82, 8.42, 24.64], [-4.53, 7.52, 23.75], [-8.12, 9.33, 23.75], [-0.71, 5.61, 23.74], [-3.19, 5.09, 22.89], [0.37, 3.34, 22.89], [-7.02, 7.02, 22.96], [2.01, 4.29, 21.92], [-3.42, 6.97, 21.94], [-3.79, 8.88, 21.09], [-10.26, 5.16, 21.09], [-2.82, 1.41, 21.12], [-2.43, 6.46, 20.17], [1.01, 4.79, 20.14], [-6.39, 8.28, 20.59], [0.9, 3.19, 18.51], [-3.73, 5.24, 18.52], [-4.39, 7.41, 18.74], [-8.22, 9.48, 18.75], [-7.02, 7.02, 18.25]], "relaxed_positions_A": [[-7.02, 7.02, 6.72], [-8.42, 5.61, 8.64], [-7.02, 7.02, 10.68], [-8.4, 5.62, 12.63], [-7.02, 7.02, 14.55], [-8.2, 5.56, 16.41], [-7.02, 9.82, 6.72], [-8.42, 8.42, 8.64], [-7.02, 9.82, 10.68], [-8.5, 8.45, 12.65], [-7.05, 9.82, 14.53], [-8.93, 8.26, 16.72], [-4.21, 4.21, 6.72], [-2.81, 8.42, 8.64], [-4.21, 4.21, 10.68], [-2.74, 8.38, 12.69], [-4.18, 4.18, 14.73], [-3.14, 8.55, 16.64], [-4.21, 7.02, 6.72], [-5.61, 5.61, 8.64], [-4.21, 7.02, 10.68], [-5.54, 5.59, 12.65], [-4.17, 7.05, 14.6], [-5.12, 5.78, 16.71], [-7.02, 4.21, 6.72], [-5.61, 8.42, 8.64], [-7.02, 4.21, 10.68], [-5.63, 8.41, 12.63], [-6.98, 4.21, 14.53], [-5.84, 8.47, 16.41], [-1.41, 4.21, 6.72], [-2.81, 2.81, 8.64], [-1.4, 4.21, 10.68], [-2.74, 2.79, 12.8], [-1.41, 4.21, 15.14], [-3.48, 3.36, 17.34], [-1.41, 7.02, 6.72], [-2.81, 5.61, 8.64], [-1.4, 7.02, 10.68], [-2.78, 5.57, 12.69], [-1.4, 7.04, 14.95], [-2.1, 6.12, 17.54], [-9.82, 7.02, 6.72], [2.8, 5.61, 8.64], [-9.82, 7.02, 10.68], [-0.07, 0.04, 12.69], [-9.87, 6.98, 14.6], [-10.89, 5.48, 16.64], [1.4, 4.21, 6.72], [-0.0, 2.81, 8.64], [1.4, 4.21, 10.68], [-0.03, 2.85, 12.69], [1.36, 4.24, 14.73], [-0.72, 2.3, 17.54], [-1.41, 1.4, 6.72], [-0.0, 5.61, 8.64], [-1.4, 1.4, 10.68], [-0.07, 5.63, 12.8], [-1.41, 1.38, 14.94], [0.66, 5.07, 17.34], [-1.41, 4.22, 31.77], [-3.78, 3.64, 30.64], [-0.44, 1.98, 30.65], [-9.79, 8.4, 30.19], [-4.25, 5.64, 30.19], [-5.88, 4.7, 29.2], [-9.56, 6.54, 29.2], [-2.11, 2.81, 28.89], [-1.86, 7.95, 28.23], [1.85, 6.09, 28.23], [-8.43, 4.22, 28.52], [-10.42, 6.96, 27.42], [-5.03, 4.27, 27.42], [-5.28, 6.15, 26.47], [-8.77, 7.89, 26.47], [-1.41, 4.21, 26.49], [-3.92, 3.71, 25.62], [-0.31, 1.9, 25.62], [-7.72, 5.62, 25.64], [1.4, 2.81, 24.73], [-4.22, 5.62, 24.73], [-5.93, 4.71, 23.84], [-9.52, 6.52, 23.84], [-2.11, 2.81, 23.83], [-1.77, 7.89, 22.97], [-1.05, 0.53, 22.98], [-8.43, 4.21, 22.9], [0.6, 1.46, 22.06], [-4.82, 4.13, 22.04], [-5.12, 6.04, 21.2], [-8.93, 7.99, 21.2], [-1.41, 4.21, 21.06], [-3.87, 3.68, 20.21], [-0.34, 1.96, 20.23], [-7.69, 5.71, 20.6], [-0.57, 0.37, 18.64], [-2.25, 8.05, 18.64], [-5.84, 4.59, 18.85], [-9.62, 6.62, 18.81], [-8.43, 4.21, 18.68], [-2.81, 1.41, 31.77], [-2.38, 6.45, 30.64], [0.96, 4.78, 30.65], [-8.39, 11.21, 30.19], [-2.85, 8.44, 30.19], [-4.48, 7.51, 29.2], [-8.16, 9.34, 29.2], [-0.71, 5.62, 28.89], [-3.26, 5.14, 28.23], [0.44, 3.29, 28.23], [-7.03, 7.02, 28.52], [-9.02, 9.77, 27.42], [-3.63, 7.08, 27.42], [-3.87, 8.95, 26.47], [-7.36, 10.7, 26.47], [-0.01, 7.02, 26.49], [-2.51, 6.52, 25.62], [1.09, 4.71, 25.62], [-6.32, 8.42, 25.64], [2.8, 5.61, 24.73], [-2.81, 8.42, 24.73], [-4.52, 7.52, 23.84], [-8.12, 9.33, 23.84], [-0.71, 5.61, 23.83], [-3.17, 5.08, 22.98], [0.35, 3.34, 22.98], [-7.02, 7.02, 22.95], [2.0, 4.29, 22.04], [-3.42, 6.97, 22.06], [-3.76, 8.87, 21.2], [-10.29, 5.16, 21.2], [-2.81, 1.41, 21.04], [-2.49, 6.46, 20.23], [1.04, 4.75, 20.21], [-6.36, 8.33, 20.6], [0.91, 3.18, 18.55], [-3.73, 5.24, 18.55], [-4.43, 7.42, 18.81], [-8.2, 9.45, 18.85], [-7.02, 7.02, 18.26]], "largest_force_eV_per_A": 0.058}, "run_times": ["structure search with the learned potential PET-MAD and D3 (140 atoms): 357 s on 16 vCPUs (AMD EPYC).", "r²SCAN+rVV10 relaxation of a slab in our DFT code, 3 runs (60 to 140 atoms): 71 to 635 s each on 16 vCPUs (Intel Xeon).", "r²SCAN+rVV10 single point of a slab in our DFT code (140 atoms): 206 s on 60 vCPUs (Intel Xeon).", "r²SCAN+rVV10 single point of a slab in our DFT code, 2 runs (60 to 80 atoms): 75 to 192 s each on 16 vCPUs (Intel Xeon)."]}